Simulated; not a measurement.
{"material": "amorphous SiO₂/largely crystalline HfO₂ with an oxide layer of 75% Ga and 25% Ti", "family": "dipole layers between amorphous silica and largely crystalline hafnia", "design": {"dopant": "Ga", "codopant": "Ti", "share": 25}, "added_cations_1e14_per_cm2": {"Ga": 5.44, "Ti": 1.81}, "method": "Learned potentials made this structure. NEP89 quenched the two films, and PET-MAD relaxed them, and then, with every mass set to 25 u, melted the middle of the stack at 5000 K, held it at 3200 K for 4.5 ps, cooled it to 1400 K in 9 ps and then to 100 K, and relaxed it. r²SCAN at 500 eV (PAW, Γ point, dipole correction) then relaxed it for up to 12 steps, towards 0.12 eV/Å. Atoms tagged 0 stayed where the potentials put them, and those tagged 2 moved as one body. The undoped stacks' and crystalline oxides' values were calculated beforehand in the DFT code, with the same PAW files. A threshold shift is the vacuum step of a blank, which is the same stack with a layer of HfO₂, less this stack's.", "check_against_measurements": "This method missed its check: for six elements, differences between mean shifts were 0.32 V off, where 0.25 was allowed and predicting no change gives 0.44. That supports a large change's direction, and not its size. The other quantities are unchecked. No measured shift was compared for Ga. Measured with Ti alone, in other stacks: about +0.25 V for 1 nm of its oxide (Maeng et al., Applied Physics Letters 96, 082905, 2010).", "limits": "There is no silicon channel, gate metal or fixed charge, and the layer was put at the interface by hand. The potentials have no explicit long-range electrostatics. PET-MAD's energies favour large dipoles more than r²SCAN's do, so it probably exaggerates differences between layers. The slab's free faces can set its gap. The melt's height is fixed by an assumed volume for each oxide, which the added thickness mostly repeats.", "note": "This is one small glass. Its step scatters from glass to glass by 0.6 to 1.2 V, depending on the layer, so only the mean of many is a prediction. A state's shares are as the DFT code divides it among the atoms, and another division would give other shares.", "zero_of_the_shifts": "The blank only adds HfO₂ to HfO₂, which should shift nothing, yet its vacuum step lies 0.26 ± 0.05 V from that of the stack with no layer, for an unknown cause. So the zero of these shifts is unsure by about that much, and those from the blank were mostly more negative than the measured ones.", "threshold_shift_of_all_cells_V": {"mean": 0.077, "standard_error": 0.066, "cells": 128, "mean_from_the_stack_with_no_layer": 0.342}, "r2SCAN": {"vacuum_step_hafnia_less_silica_eV": -2.118, "slab_gap_eV": 3.109, "highest_filled_state_shares": {"O": 0.94, "Si": 0.04, "Hf": 0.01, "Ti": 0.0, "Ga": 0.01}, "lowest_empty_state_shares": {"O": 0.21, "Si": 0.01, "Hf": 0.01, "Ti": 0.75, "Ga": 0.01}, "threshold_shift_V": 0.5, "largest_force_left_eV_per_angstrom": 0.282, "dopants": {"Ga": {"effective_coordination_number": 4.61, "oxygen_bond_angstrom": 1.901, "share_of_its_oxygens_on_Si": 0.33, "share_of_its_oxygens_on_Hf": 0.81}, "Ti": {"effective_coordination_number": 3.95, "oxygen_bond_angstrom": 1.856, "share_of_its_oxygens_on_Si": 0.57, "share_of_its_oxygens_on_Hf": 0.29}}, "Si_O_Si_bridges": 40, "oxygens_on_one_Si": 16, "O_O_bonds": 0}, "structure_from_the_learned_potentials": {"cell_angstrom": [10.5, 10.5, 29.0], "elements": "O O O O Si O Si O O O O O Si O O Si Si Si O Si Si O O O Si O Si O O Si O O O Si O O O O O Si Si O O Si O O O O O Si Si O O O O O O Si Si O Si O O O Si Si O O Si O O Si O O Hf Hf O O O O O O O O O Hf Hf O Hf O Hf Hf Hf Hf O O Hf O Hf O O O O O O O O Hf Hf O Hf Hf Hf O O O Hf O O O O O O Hf O Hf O O O O O O Hf Hf O O O Hf O O O O Hf Hf Ti Ga O O Ga O Ti O Ga O Ga O Ga O O O O O Ga O O", "tags": "101100001101111010111001000011101101111100010001011101000000111001010010112112121122211212111222212212111212222211222221211211111212212111122212111111111111111111111", "positions_angstrom": [[2.654, 7.459, 10.564], [8.443, 6.073, 7.993], [6.45, 4.479, 11.916], [5.847, 0.081, 12.309], [9.724, 2.888, 8.474], [2.887, 0.908, 8.179], [4.263, 3.494, 7.147], [10.034, 6.24, 5.983], [0.834, 9.228, 10.269], [2.375, 9.12, 12.54], [4.219, 4.968, 6.48], [8.369, 6.254, 10.582], [3.533, 1.791, 9.416], [5.187, 6.686, 10.414], [1.585, 6.143, 13.986], [7.697, 0.242, 6.004], [10.126, 2.625, 11.419], [8.454, 5.959, 6.36], [6.787, 1.958, 10.872], [2.449, 3.725, 11.465], [5.892, 7.477, 14.133], [3.634, 6.554, 8.342], [2.22, 6.694, 6.177], [0.035, 1.494, 12.578], [1.938, 1.7, 7.092], [7.77, 4.581, 5.77], [6.352, 8.117, 6.264], [4.83, 7.526, 6.12], [7.564, 4.026, 9.579], [6.021, 0.564, 10.783], [8.753, 3.314, 11.936], [3.028, 2.708, 6.391], [8.917, 8.809, 9.138], [8.648, 5.264, 9.362], [8.655, 2.882, 7.287], [9.728, 2.018, 9.934], [3.979, 0.417, 14.148], [2.986, 3.659, 13.067], [2.742, 2.287, 10.745], [0.302, 1.362, 14.162], [7.491, 9.409, 8.647], [9.236, 10.458, 5.561], [0.541, 7.594, 8.078], [1.599, 8.321, 11.394], [6.641, 9.567, 5.532], [3.904, 3.24, 8.739], [10.012, 4.357, 9.109], [6.791, 9.895, 10.009], [6.643, 8.289, 7.847], [3.684, 6.372, 9.983], [7.343, 3.438, 11.102], [6.904, 6.981, 12.963], [7.672, 0.173, 7.638], [0.41, 7.457, 12.083], [0.144, 10.117, 7.845], [0.609, 8.67, 5.677], [5.844, 3.1, 6.976], [0.024, 8.908, 8.926], [0.727, 7.261, 6.478], [7.322, 1.73, 5.452], [0.155, 6.885, 13.566], [0.821, 3.733, 11.52], [3.111, 4.966, 10.674], [1.306, 0.767, 5.92], [0.179, 10.134, 6.215], [5.49, 0.033, 13.861], [0.671, 2.4, 7.893], [0.015, 8.077, 14.691], [3.73, 6.478, 6.744], [7.495, 7.1, 5.718], [4.664, 0.804, 9.966], [7.357, 3.101, 6.358], [7.005, 9.23, 18.891], [9.846, 0.44, 17.844], [7.286, 7.135, 23.12], [1.136, 3.474, 19.405], [10.049, 7.332, 17.769], [8.434, 1.886, 23.548], [4.068, 10.486, 17.983], [8.76, 3.637, 21.735], [4.62, 1.96, 19.991], [4.726, 8.856, 19.872], [3.184, 5.382, 23.545], [0.786, 3.633, 21.542], [0.747, 8.885, 23.5], [0.766, 0.029, 19.28], [8.829, 2.138, 18.417], [8.435, 8.884, 23.548], [5.971, 3.484, 19.315], [6.034, 3.638, 21.535], [3.246, 8.677, 18.012], [7.754, 5.427, 14.452], [0.83, 7.282, 19.404], [7.286, 3.636, 23.121], [3.19, 8.889, 23.544], [5.993, 8.887, 23.489], [4.626, 8.888, 22.015], [10.309, 3.595, 17.941], [9.877, 8.886, 22.026], [3.189, 1.886, 23.544], [8.685, 5.137, 16.157], [3.505, 3.636, 21.727], [7.758, 6.784, 18.726], [3.154, 5.156, 15.896], [9.911, 8.897, 19.802], [3.51, 7.136, 21.735], [10.244, 1.901, 19.956], [4.625, 1.888, 22.014], [7.289, 0.134, 23.121], [0.745, 1.887, 23.503], [9.877, 1.887, 22.027], [2.039, 3.634, 23.125], [5.74, 0.244, 19.342], [1.972, 1.607, 18.831], [8.758, 7.139, 21.73], [5.989, 5.387, 23.492], [2.039, 7.136, 23.125], [6.036, 7.134, 21.533], [0.788, 7.139, 21.541], [5.086, 5.379, 19.835], [3.509, 0.138, 21.728], [5.507, 1.896, 17.856], [6.543, 6.723, 15.389], [2.044, 0.135, 23.126], [7.766, 2.061, 16.694], [5.934, 7.247, 19.365], [0.012, 5.393, 19.777], [1.376, 9.492, 17.452], [5.434, 4.346, 17.44], [0.741, 5.39, 23.493], [2.337, 6.633, 18.301], [8.431, 5.388, 23.544], [4.623, 5.385, 22.017], [5.869, 2.872, 16.044], [5.993, 1.889, 23.488], [7.285, 1.623, 19.577], [2.936, 3.855, 18.497], [9.101, 5.393, 17.979], [0.987, 2.708, 14.798], [8.762, 0.136, 21.735], [0.788, 0.135, 21.545], [6.037, 0.135, 21.535], [10.461, 9.503, 16.025], [9.873, 5.389, 22.02], [2.617, 3.548, 14.83], [3.819, 5.387, 17.784], [8.436, 9.305, 16.469], [4.702, 7.167, 17.765], [3.592, 1.926, 17.991], [3.751, 2.563, 15.899], [3.006, 6.708, 14.893], [5.86, 9.056, 14.399], [2.719, 9.669, 14.196], [2.929, 8.397, 15.642], [8.587, 8.522, 18.302], [9.483, 5.832, 13.571], [7.882, 0.459, 15.796], [1.251, 0.133, 14.738], [2.074, 8.922, 19.698], [9.502, 0.696, 14.926], [6.598, 3.852, 14.581], [4.386, 6.937, 13.784], [6.666, 6.21, 11.29], [6.386, 0.987, 14.853], [7.864, 4.016, 18.863]]}, "structure_after_r2SCAN": {"cell_angstrom": [10.5, 10.5, 29.0], "elements": "O O O O Si O Si O O O O O Si O O Si Si Si O Si Si O O O Si O Si O O Si O O O Si O O O O O Si Si O O Si O O O O O Si Si O O O O O O Si Si O Si O O O Si Si O O Si O O Si O O Hf Hf O O O O O O O O O Hf Hf O Hf O Hf Hf Hf Hf O O Hf O Hf O O O O O O O O Hf Hf O Hf Hf Hf O O O Hf O O O O O O Hf O Hf O O O O O O Hf Hf O O O Hf O O O O Hf Hf Ti Ga O O Ga O Ti O Ga O Ga O Ga O O O O O Ga O O", "tags": "101100001101111010111001000011101101111100010001011101000000111001010010112112121122211212111222212212111212222211222221211211111212212111122212111111111111111111111", "positions_angstrom": [[2.648, 7.407, 10.57], [8.443, 6.073, 7.993], [6.617, 4.578, 12.034], [5.498, -0.096, 12.117], [9.724, 2.888, 8.474], [2.887, 0.908, 8.179], [4.263, 3.494, 7.147], [10.034, 6.24, 5.983], [0.797, 9.149, 10.325], [1.996, 8.45, 12.841], [4.219, 4.968, 6.48], [8.32, 6.316, 10.511], [3.578, 1.775, 9.37], [5.127, 6.451, 10.362], [1.066, 5.707, 13.778], [7.697, 0.242, 6.004], [10.034, 2.425, 11.315], [8.454, 5.959, 6.36], [6.597, 2.005, 11.098], [2.349, 3.616, 11.372], [5.418, 7.446, 14.0], [3.634, 6.554, 8.342], [2.22, 6.694, 6.177], [-0.105, 1.203, 12.354], [1.938, 1.7, 7.092], [7.77, 4.581, 5.77], [6.352, 8.117, 6.264], [4.83, 7.526, 6.12], [7.549, 4.018, 9.658], [5.986, 0.564, 10.737], [8.736, 3.147, 11.949], [3.028, 2.708, 6.391], [8.918, 8.792, 9.114], [8.635, 5.258, 9.358], [8.655, 2.882, 7.287], [9.582, 1.926, 9.824], [3.414, 0.436, 13.7], [2.727, 3.634, 12.994], [2.853, 2.188, 10.758], [-0.157, 1.234, 13.975], [7.491, 9.409, 8.647], [9.236, 10.458, 5.561], [0.541, 7.594, 8.078], [1.418, 8.039, 11.366], [6.641, 9.567, 5.532], [3.904, 3.24, 8.739], [10.012, 4.357, 9.109], [6.902, 9.949, 10.046], [6.643, 8.289, 7.847], [3.611, 6.275, 9.951], [7.338, 3.427, 11.176], [6.495, 7.145, 12.822], [7.672, 0.173, 7.638], [0.179, 7.067, 11.762], [0.144, 10.117, 7.845], [0.609, 8.67, 5.677], [5.844, 3.1, 6.976], [0.024, 8.908, 8.926], [0.727, 7.261, 6.478], [7.322, 1.73, 5.452], [-0.255, 6.584, 13.252], [0.738, 3.498, 11.34], [2.939, 4.891, 10.586], [1.306, 0.767, 5.92], [0.179, 10.134, 6.215], [4.933, -0.041, 13.6], [0.671, 2.4, 7.893], [-0.348, 7.842, 14.338], [3.73, 6.478, 6.744], [7.495, 7.1, 5.718], [4.797, 0.809, 9.708], [7.357, 3.101, 6.358], [6.271, 9.234, 18.473], [9.115, 0.431, 17.474], [6.504, 7.154, 22.724], [0.422, 3.48, 19.034], [9.351, 7.358, 17.29], [7.652, 1.904, 23.152], [3.315, 10.504, 17.622], [7.978, 3.656, 21.339], [3.868, 1.968, 19.598], [4.004, 8.861, 19.486], [2.402, 5.401, 23.149], [0.004, 3.652, 21.146], [-0.035, 8.904, 23.104], [0.038, 0.037, 18.911], [8.133, 2.15, 18.044], [7.654, 8.902, 23.152], [5.285, 3.472, 18.936], [5.253, 3.656, 21.139], [2.586, 8.654, 17.742], [7.187, 5.334, 14.129], [0.109, 7.333, 19.001], [6.505, 3.654, 22.725], [2.408, 8.908, 23.148], [5.212, 8.906, 23.093], [3.844, 8.906, 21.619], [9.625, 3.581, 17.574], [9.096, 8.905, 21.63], [2.407, 1.905, 23.148], [8.169, 4.939, 15.771], [2.724, 3.654, 21.331], [7.079, 6.791, 18.334], [2.565, 5.283, 15.677], [9.137, 8.904, 19.403], [2.728, 7.155, 21.339], [9.519, 1.914, 19.584], [3.844, 1.906, 21.618], [6.507, 0.153, 22.725], [-0.037, 1.906, 23.107], [9.095, 1.905, 21.631], [1.257, 3.653, 22.729], [5.024, 0.26, 18.946], [1.227, 1.607, 18.45], [7.977, 7.158, 21.334], [5.207, 5.405, 23.096], [1.257, 7.154, 22.729], [5.254, 7.153, 21.137], [0.006, 7.157, 21.145], [4.333, 5.395, 19.439], [2.727, 0.157, 21.332], [4.823, 1.853, 17.496], [6.151, 6.708, 15.21], [1.262, 0.154, 22.73], [7.118, 2.089, 16.309], [5.267, 7.268, 18.994], [-0.72, 5.433, 19.362], [0.636, 9.344, 17.189], [4.746, 4.296, 17.114], [-0.04, 5.409, 23.097], [1.684, 6.642, 18.063], [7.65, 5.407, 23.148], [3.841, 5.404, 21.621], [5.12, 2.797, 15.684], [5.211, 1.907, 23.092], [6.571, 1.641, 19.207], [2.219, 3.856, 18.159], [8.422, 5.376, 17.586], [0.378, 2.674, 14.516], [7.98, 0.154, 21.339], [0.006, 0.153, 21.149], [5.255, 0.154, 21.139], [9.822, 9.233, 15.683], [9.091, 5.408, 21.624], [1.92, 3.71, 14.595], [3.176, 5.395, 17.533], [7.789, 9.254, 16.055], [4.057, 7.172, 17.432], [2.867, 1.946, 17.642], [2.975, 2.607, 15.654], [2.444, 6.742, 14.547], [5.1, 8.996, 14.256], [2.264, 9.668, 14.168], [2.437, 8.351, 15.512], [7.865, 8.524, 17.891], [8.943, 5.716, 13.246], [7.364, 0.486, 15.473], [0.739, 0.03, 14.665], [1.339, 8.95, 19.423], [8.954, 0.545, 14.53], [5.831, 3.913, 14.363], [3.989, 6.707, 13.673], [6.653, 6.278, 11.214], [5.787, 0.931, 14.582], [7.171, 4.034, 18.482]]}, "run_times": ["melt and quench of 2 cells with the learned potential PET-MAD, 64 runs (165 atoms): 2,139 to 5,651 s each on 4 vCPUs (AMD EPYC, Intel Xeon).", "r²SCAN relaxation, 128 runs (165 atoms): 107 to 778 s each on 16 vCPUs (AMD EPYC, Intel Xeon).", "HSE06 single point, 4 runs (165 atoms): 545 to 797 s each on 16 vCPUs (AMD EPYC)."]}